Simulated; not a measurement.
{"material": "GaN with Lu on 33.3% of the cation sites, as a (0001) film at +2% biaxial strain", "series": ["GaN with 16 X on cation sites, in a cell of 48 formula units, as a film at +2% strain: the element X changes", "GaN with n Lu on cation sites, in a cell of 48 formula units, as a film at +2% strain: the number n changes", "GaN with 16 Lu on cation sites, in a cell of 48 formula units, as a film: the strain changes"], "method": "Plane-wave PAW DFT in our DFT code, with static nuclei, in a neutral periodic cell of 48 formula units, Ga32Lu16N48. Structures were searched with the learned potential PET-MAD, which also proposed the steps, and relaxed on r²SCAN+rVV10's forces at the k-point (¼, ¼, ¼). Values in r²SCAN, PBEsol and LDA are each relaxed again in that functional, on its own lattice, and HSE06's are single points on the r²SCAN+rVV10 structures. Energies, gaps and charges are taken on four k-points that include Γ, after a search for lower electronic states, which also tries spin in the main method, and in the others if the gap is narrow. A gap is between the last filled and the first empty level there, a defect's included. The smooth cutoff is centred at 570 eV, or 510 eV in HSE06. The film is a bulk cell with no surfaces, whose plane is held at this strain from the same composition's stress-free wurtzite phase (positive is tensile). Its height is free. The cations are in one fixed quasi-random arrangement. Coordinations are Hoppe's effective ones, with their weighted bond lengths. The layered structure is the wurtzite's own cell, relaxed with each column's mean buckling held at zero, so it needn't be a minimum. Two cells' levels are lined up by the mean electrostatic potential at their N atoms. There is no vibrational, surface or interface energy.", "known_errors": ["The checks against measurements give mean differences, for r²SCAN+rVV10 unless another method is named. Our marks were set beforehand. A value's is in brackets, and changes between compositions or stresses have to be within 50% of their size, with 80% going the right way.", "The lattice constant a, against AlScN and GaScN films: 0.8% off on 13 values (mark 1%); the changes are 31% off; 9 of 9 go the right way. This met our marks.", "The ratio c/a, against AlScN, AlBN, GaScN and ZnMgO films: 0.9% off on 20 values (mark 1.5%); the changes are 33% off; 12 of 12 go the right way. This met our marks.", "The HSE06 gap, against AlScN, AlBN, AlYN and ZnMgO films: 12% off on 13 values (mark 10%); the changes are 39% off; 7 of 8 go the right way. This missed our marks.", "The dopant's share past which rock salt is lower than wurtzite, against where it first appears in films: 33% off on 4 values (mark 25%). This missed our marks. It's 49% against 35 to 40% in AlScN, 37% against 58% in ZnMgO, and 19% against 30% in AlCrN.", "Other dopants weren't checked, nor the effects of vacancies or strain.", "VASP's r²SCAN+rVV10 differs by 1% on 7 energies (of 339 meV per formula unit on average).", "In undoped crystals, on 33 energies (of 350 meV per formula unit on average), the differences from the RPA are 3% for r²SCAN+rVV10, 5% for r²SCAN, 9% for PBEsol, 6% for LDA and 4% for HSE06.", "A doped cell's stress-free phases are searched twice, the second time harder. So a lower form may remain.", "Another quasi-random arrangement of the dopants changed 36 energies between phases by 5% on average, and 27 meV per formula unit at most."], "energy_over_the_wurtzite_phase_meV_per_formula_unit": {"layered hexagonal (held flat)": {"r²SCAN+rVV10": 250.0, "r²SCAN": 256.0, "PBEsol": 232.7, "LDA": 240.5, "HSE06": 271.0, "methods_agree_on_the_sign": "yes"}}, "lowest_of_these": {"r²SCAN+rVV10": "wurtzite", "r²SCAN": "wurtzite", "PBEsol": "wurtzite", "LDA": "wurtzite", "HSE06": "wurtzite"}, "changes": {"from": "GaN with Lu on 33.3% of the cation sites, as a (0001) film at 0% biaxial strain", "the layered hexagonal (held flat) phase's energy over the wurtzite phase's, in meV per formula unit": {"r²SCAN+rVV10": -92.5, "r²SCAN": -86.3, "PBEsol": -91.0, "LDA": -97.7, "HSE06": -87.8, "methods_agree_on_the_sign": "yes"}, "the wurtzite phase's gap, in eV": {"r²SCAN+rVV10": -0.31, "r²SCAN": -0.3, "PBEsol": -0.29, "LDA": -0.31, "HSE06": -0.31, "methods_agree_on_the_sign": "yes"}, "the wurtzite phase's last filled and first empty levels, in eV": {"HSE06": [0.2, -0.11]}}, "phases": {"wurtzite": {"search": "PET-MAD relaxed 17 starts, of which 17 kept this phase, and r²SCAN+rVV10 refined 1.", "r²SCAN+rVV10": {"a_A": 3.425, "c_A": 5.147, "c_over_a": 1.503, "mean_u": 0.3976, "least_and_most_buckling_of_a_column_A": [0.32, 0.64], "volume_per_cation_site_A3": 26.14, "by_element": {"Ga": {"coordination": 3.9, "bond_A": 1.983, "bader_charge_e": 1.62}, "Lu": {"coordination": 4.1, "bond_A": 2.189, "bader_charge_e": 1.95}, "N": {"coordination": 3.7, "bond_A": 2.028, "bader_charge_e": -1.73}}, "mean_stress_in_the_plane_GPa": 5.0}, "r²SCAN": {"a_A": 3.432, "c_A": 5.168}, "PBEsol": {"a_A": 3.426, "c_A": 5.149}, "LDA": {"a_A": 3.394, "c_A": 5.097}, "gap_eV": {"r²SCAN+rVV10": 2.11, "r²SCAN": 2.12, "PBEsol": 1.7, "LDA": 1.89, "HSE06": 2.91}}, "layered hexagonal (held flat)": {"r²SCAN+rVV10": {"a_A": 3.425, "c_A": 4.837, "c_over_a": 1.412, "mean_u": 0.5, "least_and_most_buckling_of_a_column_A": [0.0, 0.0], "volume_per_cation_site_A3": 24.57, "by_element": {"Ga": {"coordination": 3.3, "bond_A": 1.927, "bader_charge_e": 1.65}, "Lu": {"coordination": 4.4, "bond_A": 2.177, "bader_charge_e": 1.94}, "N": {"coordination": 3.3, "bond_A": 1.984, "bader_charge_e": -1.75}}, "mean_stress_in_the_plane_GPa": -8.5}, "r²SCAN": {"a_A": 3.432, "c_A": 4.879}, "PBEsol": {"a_A": 3.426, "c_A": 4.828}, "LDA": {"a_A": 3.394, "c_A": 4.773}, "gap_eV": {"r²SCAN+rVV10": 1.67, "r²SCAN": 1.66, "PBEsol": 1.26, "LDA": 1.48, "HSE06": 2.47}, "last_filled_and_first_empty_levels'_shifts_from_the_wurtzite_phase_eV": {"HSE06": [0.67, 0.23]}}}, "r²SCAN+rVV10_structure_of_the_wurtzite_phase": {"cell_A": [[10.275, 0.0, 0.0], [0.0, 11.864, 0.0], [0.0, 0.0, 10.294]], "fractional_positions": {"Ga": "0.9987 0.0132 0.0000; 0.1676 0.2415 0.0009; 0.9973 0.1587 0.2525; 0.9920 0.0086 0.5045; 0.1481 0.2565 0.5031; 0.9934 0.1719 0.7531; 0.1641 0.4128 0.7551; 0.9903 0.6706 0.2588; 0.1519 0.9248 0.2582; 0.9891 0.4942 0.5117; 0.9950 0.6711 0.7455; 0.1589 0.9224 0.7513; 0.3326 0.1694 0.2655; 0.5085 0.4055 0.2635; 0.5145 0.2470 0.5030; 0.3414 0.4951 0.0106; 0.5027 0.7463 0.9989; 0.5157 0.9192 0.2594; 0.5156 0.7497 0.5066; 0.5046 0.9102 0.7472; 0.8325 0.2456 0.0006; 0.6717 0.1589 0.2599; 0.6758 0.9963 0.5067; 0.8323 0.2487 0.5054; 0.6764 0.1643 0.7486; 0.8299 0.4129 0.7532; 0.6562 0.4970 0.0001; 0.8385 0.9205 0.2590; 0.6806 0.5019 0.5070; 0.8288 0.7504 0.5086; 0.6743 0.6684 0.7529; 0.8413 0.9243 0.7474", "Lu": "0.1583 0.4088 0.2325; 0.9953 0.4966 0.9756; 0.1570 0.7583 0.0031; 0.1544 0.7543 0.4903; 0.3328 0.9992 0.0092; 0.5013 0.2546 0.0027; 0.3379 0.9979 0.4782; 0.3274 0.1639 0.7303; 0.5075 0.4182 0.7347; 0.3404 0.6727 0.2397; 0.3302 0.4929 0.4823; 0.3339 0.6680 0.7495; 0.6699 0.0004 0.9929; 0.8304 0.4107 0.2455; 0.8310 0.7581 0.9883; 0.6721 0.6678 0.2466", "N": "0.9961 0.0023 0.1925; 0.1652 0.2260 0.1927; 0.9922 0.1682 0.4435; 0.1395 0.4122 0.4427; 0.9995 0.0098 0.6932; 0.1433 0.2581 0.6923; 0.9991 0.1748 0.9437; 0.1831 0.4064 0.9570; 0.9923 0.5185 0.1852; 0.1525 0.7602 0.2211; 0.9770 0.6544 0.4513; 0.1440 0.9318 0.4440; 0.9974 0.4991 0.7102; 0.1528 0.7592 0.7060; 0.9967 0.6693 0.9312; 0.1519 0.9330 0.9413; 0.3380 0.0009 0.2301; 0.5029 0.2419 0.2164; 0.3303 0.1870 0.4609; 0.5235 0.4098 0.4585; 0.3339 0.9809 0.6951; 0.5183 0.2388 0.6935; 0.3260 0.1697 0.9412; 0.4964 0.4282 0.9439; 0.3482 0.4863 0.2138; 0.5091 0.7697 0.1870; 0.3482 0.6771 0.4561; 0.5264 0.9076 0.4475; 0.3164 0.4918 0.6921; 0.5200 0.7510 0.6951; 0.3371 0.6594 0.9718; 0.4989 0.9002 0.9353; 0.6731 0.0007 0.2056; 0.8340 0.2311 0.1912; 0.6729 0.1607 0.4501; 0.8323 0.4115 0.4575; 0.6719 0.9992 0.6995; 0.8331 0.2504 0.6950; 0.6775 0.1731 0.9365; 0.8114 0.4062 0.9464; 0.6512 0.4901 0.1903; 0.8459 0.7643 0.1988; 0.6724 0.6642 0.4561; 0.8368 0.9167 0.4514; 0.6883 0.5112 0.6952; 0.8341 0.7569 0.7018; 0.6559 0.6571 0.9466; 0.8511 0.9323 0.9339"}}, "run_times": ["one phase's search with PET-MAD, and its r²SCAN+rVV10 relaxations in our DFT code (96 atoms): 214 s on 4 vCPUs (AMD EPYC).", "one phase's search with PET-MAD, and its r²SCAN+rVV10 relaxations in our DFT code (96 atoms): 116 s on 8 vCPUs (AMD EPYC).", "one phase's r²SCAN+rVV10 relaxations in our DFT code as a clamped film, with starts and steps from PET-MAD (96 atoms): 275 s on 8 vCPUs (Intel Xeon).", "one route's r²SCAN+rVV10 relaxations and elastic bands in our DFT code, with starts and steps from PET-MAD (96 atoms): 1,129 s on 8 vCPUs (AMD EPYC 9755).", "r²SCAN+rVV10 single points in our DFT code, with a search for lower electronic states and Bader charges (96 atoms): 804 s on 8 vCPUs (AMD EPYC 9755).", "the phases, bands and saddle relaxed again in r²SCAN, in our DFT code, with steps from PET-MAD (96 atoms): 820 s on 8 vCPUs (AMD EPYC 9755).", "r²SCAN single points in our DFT code, with a search for lower electronic states (96 atoms): 154 s on 8 vCPUs (AMD EPYC 9755).", "the phases, bands and saddle relaxed again in PBEsol, in our DFT code, with steps from PET-MAD (96 atoms): 664 s on 8 vCPUs (AMD EPYC 9755).", "PBEsol single points in our DFT code, with a search for lower electronic states (96 atoms): 106 s on 8 vCPUs (AMD EPYC 9755).", "the phases, bands and saddle relaxed again in LDA, in our DFT code, with steps from PET-MAD (96 atoms): 694 s on 8 vCPUs (AMD EPYC 9755).", "LDA single points in our DFT code, with a search for lower electronic states (96 atoms): 93 s on 8 vCPUs (AMD EPYC 9755).", "HSE06 single points in our DFT code, with a search for lower electronic states (96 atoms): 39 s on one H100."]}